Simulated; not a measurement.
{"formula": "CuInSnSe4", "space_group": "I-4", "property": "Raman spectrum", "method": {"name": "harmonic modes at Γ, from force constants by displacements in r²SCAN+rVV10, and Born charges and Raman tensors by perturbation theory in r²SCAN, with Placzek's formula for a powder's areas at 532 nm and 300 K, off resonance", "program": "The DFT code, with our own scripts for the modes, their symmetries and their areas", "known_error": "In our tests on 40 insulators, half of 110 measured Raman lines were met within 1.4%, and nine in ten within 7%."}, "notes": ["Strongest means of largest area. Widths aren't calculated, and a narrow line may stand taller.", "Only a few kinds of bond are examined in naming a mode's motion, so it may also stretch others.", "Copper's filled 3d levels lie too high in r²SCAN, which often makes the gap far too narrow, so the electrons' response may be several times too large.", "Stability away from Γ wasn't calculated.", "The values leave out spin–orbit coupling.", "The remaining notes are on the crystal's structure and ground state.", "r²SCAN+rVV10 puts Cu's and Ag's filled d levels too high, so such a compound's gap is typically 0.6 to 1.1 eV too narrow, and can close."], "caution": "Some of these results are doubtful; see the notes after them.", "values": {"lines_allowed_by_symmetry": 13, "strongest_line_cm-1": null, "strongest_line_percent_of_area": null, "strongest_line_efficiency_1e-9_per_cm_per_sr": null, "total_efficiency_1e-9_per_cm_per_sr": null, "lines": [{"frequency_cm-1": 63, "symmetry": "E", "area_percent_of_strongest": null, "kinetic_energy_and_motion": "Se 53%, Cu 26%"}, {"frequency_cm-1": 75, "symmetry": "B", "area_percent_of_strongest": null, "kinetic_energy_and_motion": "Se 34%, Cu 32%, In 31%"}, {"frequency_cm-1": 77, "symmetry": "E", "area_percent_of_strongest": null, "kinetic_energy_and_motion": "Se 36%, In 27%, Sn 23%"}, {"frequency_cm-1": 109, "symmetry": "B", "area_percent_of_strongest": null, "kinetic_energy_and_motion": "Se 52%, Sn 39%"}, {"frequency_cm-1": 132, "symmetry": "A", "area_percent_of_strongest": null, "kinetic_energy_and_motion": "Se 100%"}, {"frequency_cm-1": 162, "symmetry": "E", "area_percent_of_strongest": null, "kinetic_energy_and_motion": "Cu 49%, Se 46%; stretches Cu–Se"}, {"frequency_cm-1": 173, "symmetry": "B", "area_percent_of_strongest": null, "kinetic_energy_and_motion": "Cu 54%, Se 30%; stretches Cu–Se"}, {"frequency_cm-1": 175, "symmetry": "A", "area_percent_of_strongest": null, "kinetic_energy_and_motion": "Se 100%"}, {"frequency_cm-1": 191, "symmetry": "A", "area_percent_of_strongest": null, "kinetic_energy_and_motion": "Se 100%"}, {"frequency_cm-1": 203, "symmetry": "E", "area_percent_of_strongest": null, "kinetic_energy_and_motion": "Se 59%, In 40%"}, {"frequency_cm-1": 211, "symmetry": "B", "area_percent_of_strongest": null, "kinetic_energy_and_motion": "Se 67%, Sn 29%; stretches Sn–Se"}, {"frequency_cm-1": 219, "symmetry": "B", "area_percent_of_strongest": null, "kinetic_energy_and_motion": "Se 65%, In 23%"}, {"frequency_cm-1": 229, "symmetry": "E", "area_percent_of_strongest": null, "kinetic_energy_and_motion": "Se 54%, Sn 45%; stretches Sn–Se"}], "optical_modes_by_where_symmetry_allows_them": {"Raman": "3A", "Raman and infrared": "5B + 5E"}, "mean_electronic_permittivity": 9.21}, "structure": {"cell": {"a": 5.715, "c": 11.284}, "sites": [["Cu", "2a", 0, 0, 0], ["In", "2b", 0, 0, 0.5], ["Sn", "2c", 0, 0.5, 0.25], ["Se", "8g", 0.2154, 0.2548, 0.8693]], "relaxed_in": "r²SCAN+rVV10", "starting_structure": "a calculated one from the Materials Project"}, "ground_state": {"method": "r²SCAN+rVV10", "program": "dft", "energy_above_hull_meV_per_atom": 14, "magnetic_order": "none"}, "notes_on_the_results": {"notes": ["In r²SCAN+rVV10 the least direct gap is only 0.61 eV, under our limit of 0.7 eV, below which a response of third order depends strongly on the gap, and may not be converged. So the lines' areas are unsettled, and nothing that rests on them counts as a value.", "By the unsettled areas, the line of largest area, at 175 cm⁻¹ and of symmetry A, has an efficiency of 24609 × 10⁻⁹ per cm and steradian, and 40% of the area of all the transverse lines. Together, they have 61030 × 10⁻⁹ per cm and steradian.", "In the vibration at 175 cm⁻¹, with the largest move of an atom taken as 0.1 Å, the first-order changes of length include +0.08 Å for Cu–Se (2.41 Å long), −0.04 Å for Sn–Se (2.56 Å long) and −0.07 Å for In–Se (2.60 Å long).", "With a least direct gap of only 0.61 eV in r²SCAN+rVV10, the Raman strengths are rough, and in our test a gap of 1.2 eV gave ZnO the wrong strongest line. They grow fast as a gap narrows, so any error in the gap shows in them, and a laser of 2.33 eV that is near the real gap, or above it, gives other strengths, by resonance.", "Polar modes are given at their transverse frequencies, with only the Raman area that is scattered within about 15 cm⁻¹ of those. Their longitudinal and oblique waves scatter at other frequencies, up to 238 cm⁻¹, and are left out of the lines, the total and the shares."]}, "run_times": {"this_property": ["r²SCAN+rVV10 finite-difference Γ-point phonons with their ground state (7 atoms, 200 k-points): 7.9 min on 4 vCPUs (Intel Xeon Platinum 8488C).", "r²SCAN DFPT permittivity and Born charges with their ground state (7 atoms, 200 k-points, further k-points of its own for the field's response): 84 s on 4 vCPUs (AMD EPYC 9R45).", "r²SCAN DFPT Raman tensors and χ⁽²⁾ with their ground state (7 atoms, 4×4×4 k-mesh, 9×9×9 k-mesh for the density and further k-points of its own for the field's response): 11 min on 16 vCPUs (AMD EPYC).", "Together these used 3.5 vCPU-hours."]}}